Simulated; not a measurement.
{"formula": "Sr4CuIn3", "space_group": "Pmm2", "property": "relaxed structure and formation energy", "method": {"name": "r²SCAN", "program": "dft", "known_error": "On alloys and other crystals with few anions or none in our tests, it missed measured formation enthalpies by 0.05 eV per atom and volumes by 1.5% on average. Its competing phases and elements may have used any of our builds. Put on one zero, their energies agreed within 0.13 meV per atom in nine of ten, but about one magnetic run in fifty ended in another state."}, "notes": ["A learned potential took the relaxation's first steps, and DFT finished it. No distortion of lower symmetry was looked for, except any that an order of spins or orbitals brings, so the crystal may be unstable against one.", "The hull is built from a list of measured and predicted phases of these elements, in the same method. Most of those were relaxed by a learned potential and then loosely by DFT, which in a few left the potential's cell as it was.", "In our tests the cohesive energies of 22 transition metals missed by 0.4 eV per atom on average, and a compound carries its elements' errors in proportion.", "The states at the Fermi level are averaged over about 0.1 eV.", "A label such as Sr1 counts that element's sites, in the structure's order.", "The formation energy is relative to fcc Sr (ferromagnetic in r²SCAN, unlike the real metal; the moments lower that metal by about 8 meV per Sr atom), fcc Cu and tetragonal In.", "Our list of phases has no other structure of this formula, so none was compared."], "structure": {"cell": {"a": 4.58, "b": 4.868, "c": 12.357}, "sites": [["Sr", "1a", 0, 0, 0], ["Sr", "1b", 0, 0.5, 0.2953], ["Sr", "1c", 0.5, 0, 0.5118], ["Sr", "1d", 0.5, 0.5, 0.788], ["Cu", "1a", 0, 0, 0.6892], ["In", "1b", 0, 0.5, 0.5938], ["In", "1c", 0.5, 0, 0.2208], ["In", "1d", 0.5, 0.5, 0.0727]], "relaxed_in": "r²SCAN", "before_relaxation": {"source": "a calculated one from the Alexandria database", "space_group": "Pmm2", "cell": {"a": 4.607, "b": 4.882, "c": 12.408}, "sites": [["Sr", "1a", 0, 0, 0], ["Sr", "1b", 0, 0.5, 0.2982], ["Sr", "1c", 0.5, 0, 0.5138], ["Sr", "1d", 0.5, 0.5, 0.7916], ["Cu", "1a", 0, 0, 0.6979], ["In", "1b", 0, 0.5, 0.5937], ["In", "1c", 0.5, 0, 0.2227], ["In", "1d", 0.5, 0.5, 0.0753]]}}, "values": {"formation_energy_eV_per_atom": -0.394, "energy_above_hull_meV_per_atom": 53, "cohesive_energy_eV_per_atom": 2.68, "band_gap_eV": 0.0, "states_at_fermi_level_per_eV_per_atom": 0.58, "unenhanced_sommerfeld_coefficient_mJ_per_K2_per_mol_of_atoms": 1.36, "density_g_per_cm3": 4.57, "volume_Å3_per_atom": 34.44, "magnetic_order": "none", "dimensions_of_bonding": 3, "is_polar": true, "nearest_neighbours_Å": {"Cu–In": 2.7, "In–In": 3.04, "Sr–Cu": 3.17, "Sr–In": 3.32}, "neighbours": {"Sr1": "6 In (4 at 3.46 and 2 at 3.56 Å), 1 Cu at 3.84 Å and 4 Sr at 4.25 Å", "Sr2": "7 In (4 at 3.47, 2 at 3.58 and 1 at 3.69 Å) and 6 Sr (4 at 4.28 and 2 at 4.39 Å)", "Sr3": "2 Cu at 3.17 Å (93° apart), 5 In (4 at 3.49 and 1 at 3.60 Å) and 6 Sr (2 at 4.19 and 4 at 4.28 Å)", "Sr4": "3 In (2 at 3.32 and 1 at 3.52 Å), 4 Cu at 3.56 Å and 6 Sr (2 at 4.19 and 4 at 4.25 Å)", "Cu": "2 In at 2.70 Å (128° apart) and 7 Sr (2 at 3.17, 4 at 3.56 and 1 at 3.84 Å)", "In1": "2 Cu at 2.70 Å (128° apart) and 7 Sr (2 at 3.32, 4 at 3.49 and 1 at 3.69 Å)", "In2 and In3": "2 In at 3.04 Å (106° apart) and 7 Sr at 3.46 to 3.60 Å"}, "lowest_mixture_of_other_formulas": [{"formula": "Sr3In2", "space_group": "C2/c", "share_of_atoms": 0.417, "formation_energy_eV_per_atom": -0.484, "structure_is_by_analogy": true}, {"formula": "SrIn", "space_group": "Fdd2", "share_of_atoms": 0.417, "formation_energy_eV_per_atom": -0.564, "structure_is_from": "the Materials Project"}, {"formula": "SrCu3", "space_group": "R-3m", "share_of_atoms": 0.167, "formation_energy_eV_per_atom": -0.062, "structure_is_from": "OQMD"}], "energy_above_that_mixture_meV_per_atom": 53}, "notes_on_the_results": {"notes": ["No moments survive from a start with parallel spins. The first, coarse run had moments, which died in the relaxation."]}, "run_times": {"relaxation_and_ground_state": ["The learned potential PET-MAD, first guess at the structure, which DFT may not use (8 atoms): 11 s on 4 vCPUs (AMD EPYC).", "r²SCAN single point, 4 runs (8 atoms): from 14 s (120 k-points, light settings) to 42 s (336 k-points) on 4 vCPUs (AMD EPYC), summing to 1.7 min.", "r²SCAN relaxation, 2 runs (8 atoms): 27 s (336 k-points, 5 steps) and 42 s (128 k-points, spin-polarised, 6 steps) on 16 vCPUs (AMD EPYC).", "r²SCAN single point with band energies (8 atoms, 168 k-points, bands at 177 k-points): 19 s on 16 vCPUs (AMD EPYC).", "Together these used 31 vCPU-minutes."]}}